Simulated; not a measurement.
{"title": "Dissociative adsorption, on bare Cu(111): GeH₄ dissociates at its bond to H", "sort": "dissociative adsorption", "process": "Steps of this sort occur in chemical vapour and atomic layer deposition. These molecules and this surface are one of many combinations that were calculated for comparison, and need not be a working process.", "equation": "GeH₄ → GeH₃* + H*", "notation": "A star marks what is bound to the surface.", "surface": "bare Cu(111)", "molecules": ["GeH₄, germane"], "series": [{"series": "on several surfaces: GeH₄ dissociates at its bond to H", "what_changes": "the surface", "here": "bare Cu(111)"}, {"series": "on bare Cu(111): MH₄ dissociates at its bond to H", "what_changes": "the central atom M", "here": "Ge"}], "method": {"slab": "The slab was cut from the bulk crystal, with 4 atomic layers. The lowest 2 are held at the bulk's places. The cell has r²SCAN+rVV10's own lattice constants. For this record DFT relaxed all but the 32 held atoms of the slab's 64 (Cu₆₄), in a periodic cell of 10.07 by 10.07 Å at 120° (0.88 nm²) that is 22.5 Å high.", "dft": "Plane-wave PAW DFT in our DFT code, with a cutoff of 510 eV (around which the plane waves fade out), a 4×4 mesh of k-points shifted from Γ by 0.5 and 0.5 of a step, Gaussian smearing of 0.2 eV and a dipole correction. Each gas is one molecule in a box, at the same cutoff. Structures were converged on r²SCAN+rVV10's own forces, to 0.03 eV/Å unless a doubt says otherwise, by our optimiser, in which a learned potential only chooses the next point. Each energy is then a single point with a search for lower electronic states, magnetic ones included. The values in rev-vdW-DF2 and RPBE are such single points on r²SCAN+rVV10's structures, and not those methods' own minima or saddles. RPBE has no dispersion term, so can put a state that dispersion binds, as it does a large adsorbed molecule, far too high.", "search": "Paths were searched with the potential PET-MAD (PET-MAD-S 1.6, learned from r²SCAN without spin), with D3(BJ) added. From 6 choices of reacting atoms it relaxed 210 poses with the bonds half made, tried to climb from 32 of them to saddles, and drove the bonds from 20 other starts, and found 45 paths, repeats included. The choices were of these sorts: over one Cu atom; with the molecule's Ge brought to a Cu atom bonded to nine Cu, and its H to a Cu atom bonded to nine Cu; with only the ligand brought to a Cu atom bonded to nine Cu. A second learned potential made 164 further searches for saddles and relaxed 200 poses of the adsorbed gas. 6 of the lowest paths were then tried in DFT. The record gives one that runs downhill from the gas if there is one, and otherwise the lowest, preferring those without side reactions. A lower path, or another reaction altogether, may exist. Any barrier between the gas and the path's start wasn't searched for in DFT.", "zero_point_terms": "They are harmonic, from the vibrations of 7 atoms at and around the reacting bonds, with all the others held. Each is for r²SCAN+rVV10's own states, and needn't suit a method whose value is between others.", "warnings": "The optimiser's points go through the program's interface for dynamics, which can warn of a trajectory's energy whenever the search jumps to an unrelated structure. A real change of electronic state at a given structure shows against its single point, and is then listed as a doubt."}, "known_errors": ["This sort of step missed our check against measurements. Against 10 barriers from the gas to the dissociation of H₂, CH₄ and NH₃ on elemental metals, derived from experiments, r²SCAN+rVV10 was off by 0.34 eV on average (55% of their mean size), and too low in 9. Of 24 differences over 0.3 eV between those cases, r²SCAN+rVV10 had the right sign in 24, and was off by 0.26 eV (35%) on average. Most of the references are for a rigid face, where ours relaxes. That of H₂ on Ru is on the way in from the gas, where ours is a later saddle. No precursor was checked.", "In 97 random steps of this kind, searched with one potential, a second search with twice the tries found a path more than 0.1 eV lower, or one with no barrier, in 16, where barriers averaged 0.9 eV. Three slower ones hadn't ended, and neither search can find a mechanism that wasn't among its routes.", "On our structures, mostly of non-metals, VASP's single points repeated 133 of r²SCAN+rVV10's barriers to 0.008 eV on average (1% of their mean size), and 159 reaction energies to 0.012 eV (1%). A finer k-mesh moved such values by under 0.01 eV on average (under 1%), and by 0.17 eV at most.", "Energies are electronic ones, extrapolated to no smearing, with no zero-point, thermal or entropy terms and no spin–orbit coupling. They hold for this slab and coverage, and the slab's size wasn't varied for this case."], "reacting_bonds": {"site_and_mechanism": "with the molecule's Ge brought to a Cu atom bonded to nine Cu, and its H to a Cu atom bonded to nine Cu (as the search began, since a pair that it drew together doesn't meet on the path)", "bonds_to_break": ["Ge65–H66"], "pairs_that_the_search_drew_together": ["Ge65–Cu60", "H66–Cu59"]}, "outcome": "No barrier was found along this path. DFT followed it downhill to the reacted state. It starts 0.40 eV below the reactants apart, with the gas's nearest atom 1.8 Å from one of the surface's. That took a rough scan of the bonds' lengths out of a shallow minimum, which rose by no more than 0.01 eV.", "values": [{"quantity": "barrier from the path's start to its end", "definition": "No saddle was found, in r²SCAN+rVV10. The other methods didn't test that.", "eV": {"r²SCAN+rVV10": 0.0}}, {"quantity": "adsorption energy", "definition": "The energy of the path's start less that of the reactants apart. It's negative where the gas binds, before it reacts. Only places near the reacting sites were searched.", "eV": {"r²SCAN+rVV10": -0.4, "rev-vdW-DF2": -0.21, "RPBE": 0.4}, "agreement": "The slab's 2 methods with dispersion agree on the sign, and span 0.19 eV, or 48% of r²SCAN+rVV10's value. RPBE, without dispersion, has the opposite sign to r²SCAN+rVV10.", "zero_point_term_to_add_eV": {"r²SCAN+rVV10": -0.02}}, {"quantity": "reaction energy", "definition": "The energy of the path's end less that of the reactants apart. It's negative where the step releases energy. The product is the minimum in which this path ends, and may not be the lowest.", "eV": {"r²SCAN+rVV10": -1.18, "rev-vdW-DF2": -0.77, "RPBE": -0.07}, "agreement": "The slab's 2 methods with dispersion agree on the sign, and span 0.41 eV, or 35% of r²SCAN+rVV10's value. RPBE, without dispersion, has the same sign as r²SCAN+rVV10.", "zero_point_term_to_add_eV": {"r²SCAN+rVV10": -0.04}}], "notes": ["A separate search over sites and conformers found no product of this equation alone that lies more than 0.05 eV below this path's."], "states": {"about": "All of these are r²SCAN+rVV10's, unless a key names another method. An atom's number is its place in the cell, and a bonded neighbour is any atom within about 1.3 times the sum of the covalent radii, which at a saddle can be a mere contact. Energies count from the surface before the step, with any arriving gas far away. Stiff vibrations are the harmonic ones above 1300 cm⁻¹, of the atoms around the reacting bonds alone. Where a molecule has no bound empty level, its LUMO is a state of its box. A d band's centre is taken from 10 eV below the Fermi level to 5 eV above. The dipole is the whole cell's, and is positive where its positive end is on top.", "in_order": [{"state": "the surface before the step", "is": "a minimum", "bonded_neighbours_Å": {"Cu59": "9 Cu at 2.50 to 2.52", "Cu60": "9 Cu at 2.50 to 2.52"}, "bader_charges_e": {"Cu59": -0.03, "Cu60": -0.03}, "work_function_eV": 4.93, "d_band_centres_from_the_fermi_level_eV": {"Cu59": -2.64, "Cu60": -2.64}, "dipole_e_Å": 0.0}, {"state": "the arriving gas", "is": "a molecule of GeH₄", "lengths_Å": {"Ge65–H66": 1.52}, "stiff_vibrations_per_cm": [2165, 2174, 2175, 2175], "bonded_neighbours_Å": {"Ge65": "H67 1.52, H69 1.52, H68 1.52, H66 1.52", "H66": "Ge65 1.52"}, "bader_charges_e": {"Ge65": 1.32, "H66": -0.33}, "homo_lumo_gap_eV": {"r²SCAN+rVV10": 8.5}}, {"state": "the path's start", "is": "a minimum", "energy_eV": -0.4, "lengths_Å": {"Ge65–H66": 1.58, "Ge65–Cu60": 2.91, "H66–Cu59": 5.28}, "stiff_vibrations_per_cm": [1701, 1750, 2114, 2147], "bonded_neighbours_Å": {"Cu59": "9 Cu at 2.49 to 2.53", "Cu60": "H69 1.78, 9 Cu at 2.51 to 2.57, Ge65 2.91", "Ge65": "H67 1.52, H68 1.53, H66 1.58, H69 1.58, Cu57 2.91, Cu60 2.91", "H66": "Ge65 1.58, Cu57 1.78"}, "bader_charges_e": {"Cu59": -0.03, "Cu60": 0.04, "Ge65": 1.27, "H66": -0.33, "sum over the atoms from the gas": 0.03}, "work_function_eV": 4.25, "dipole_e_Å": 0.34, "other_bonds_since_the_reactants": "Cu57–Ge65, Cu57–H66 and Cu60–H69 formed"}, {"state": "the path's end", "is": "a minimum", "energy_eV": -1.18, "lengths_Å": {"Ge65–H66": 3.39, "Ge65–Cu60": 2.46, "H66–Cu59": 3.91}, "stiff_vibrations_per_cm": [1485, 2069, 2087], "bonded_neighbours_Å": {"Cu59": "9 Cu at 2.48 to 2.55", "Cu60": "H69 1.74, Ge65 2.46, 9 Cu at 2.49 to 2.60", "Ge65": "H68 1.53, H67 1.53, H69 1.66, Cu61 2.42, Cu60 2.46, Cu57 2.64", "H66": "Cu53 1.71, Cu58 1.72, Cu57 1.74"}, "bader_charges_e": {"Cu59": -0.02, "Cu60": 0.07, "Ge65": 0.82, "H66": -0.29, "sum over the atoms from the gas": -0.4}, "work_function_eV": 4.71, "dipole_e_Å": 0.12, "other_bonds_since_the_reactants": "Cu53–H66, Cu57–Ge65, Cu57–H66, Cu58–H66, Cu60–H69 and Cu61–Ge65 formed"}]}, "structures": {"about": "Positions in Å of the reacting groups and the atoms that hold them, with the vacuum along +z. The slab is periodic in its plane, so two bonded atoms may be printed a cell apart. The minima and saddles are r²SCAN+rVV10's.", "the path's start": "Cu53 2.49 5.82 12.13; Cu57 5.02 5.84 12.20; Cu58 3.76 8.01 12.13; Cu59 7.55 1.45 12.13; Cu60 6.30 3.63 12.20; Cu61 7.57 5.84 12.10; Ge65 5.69 4.75 14.81; H66 4.93 5.86 13.97; H67 6.83 5.44 15.55; H68 4.65 4.13 15.74; H69 6.31 3.56 13.97", "the path's end": "Cu53 2.52 5.82 12.17; Cu57 5.03 5.86 12.22; Cu58 3.76 8.00 12.18; Cu59 7.56 1.43 12.12; Cu60 6.28 3.58 12.24; Cu61 7.53 5.85 12.16; Ge65 6.55 5.03 14.21; H66 3.73 6.57 13.12; H67 7.79 5.00 15.10; H68 5.36 5.37 15.12; H69 6.31 3.41 13.97"}, "run_times": ["search for the step's paths with the learned potential PET-MAD and D3(BJ) (69 atoms): 1,300 s on 16 vCPUs (AMD EPYC).", "first guesses at the step's saddles with the learned potential PET-MAD and D3(BJ) (69 atoms): 457 s on 16 vCPUs (AMD EPYC).", "searches for saddles and their ends with a learned potential, and not DFT, 3 runs (69 atoms): 23 to 56 s each on one shared H100.", "turning groups about their bonds, with no energies: 2 s on 4 vCPUs (AMD EPYC).", "relaxations with a learned potential, and not DFT, 2 runs (69 atoms): 10 to 37 s each on one shared H100.", "checks of the proposed structures with the learned potential PET-MAD and D3(BJ), 2 runs (69 atoms): 35 to 113 s each on 8 vCPUs (AMD EPYC, Intel Xeon).", "r²SCAN+rVV10 relaxation in our DFT code, with the learned potential PET-MAD choosing the steps, 8 runs (64 to 69 atoms): 60 to 435 s each on 16 vCPUs (AMD EPYC, Intel Xeon).", "r²SCAN+rVV10 single point in our DFT code, with a search for lower electronic states, 10 runs (64 to 69 atoms): 388 to 2,497 s each on 16 vCPUs (AMD EPYC, Intel Xeon).", "r²SCAN+rVV10 relaxation of a molecule in our DFT code, with the learned potential PET-MAD choosing the steps (5 atoms): 17 s on 8 vCPUs (AMD EPYC).", "r²SCAN+rVV10 single point of a molecule in our DFT code, with a search for lower electronic states (5 atoms): 27 s on 8 vCPUs (AMD EPYC).", "r²SCAN+rVV10 search for saddles and their ends in our DFT code, with the learned potential PET-MAD choosing the steps (69 atoms): 23,975 s on 16 vCPUs (Intel Xeon).", "search for the lowest product with the learned potential PET-MAD and D3(BJ) (69 atoms): 386 s on 16 vCPUs (AMD EPYC).", "rev-vdW-DF2 single point of a molecule in our DFT code, with a search for lower electronic states (5 atoms): 29 s on 8 vCPUs (AMD EPYC 9755).", "RPBE single point of a molecule in our DFT code, with a search for lower electronic states (5 atoms): 15 s on 8 vCPUs (AMD EPYC 9755).", "rev-vdW-DF2 single point in our DFT code, with a search for lower electronic states (64 atoms): 186 s on 16 vCPUs (AMD EPYC).", "RPBE single point in our DFT code, with a search for lower electronic states (64 atoms): 213 s on 16 vCPUs (AMD EPYC).", "rev-vdW-DF2 single points on 2 structures in our DFT code, with a search for lower electronic states (69 atoms): 1,009 s on 16 vCPUs (Intel Xeon).", "RPBE single points on 2 structures in our DFT code, with a search for lower electronic states (69 atoms): 819 s on 16 vCPUs (AMD EPYC).", "r²SCAN+rVV10 force constants by finite differences in our DFT code, 3 runs (64 to 69 atoms): 257 to 1,876 s each on 16 vCPUs (AMD EPYC, Intel Xeon).", "r²SCAN+rVV10 force constants by finite differences in our DFT code (5 atoms): 134 s on 8 vCPUs (AMD EPYC 9755)."]}